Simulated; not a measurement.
{"formula": "VCrC", "space_group": "Fdd2", "property": "electric field gradients and quadrupole couplings", "method": {"name": "r²SCAN", "program": "dft", "known_error": "In our tests on 74 crystals, none a known magnet or with a U, 83 quadrupole couplings lay typically 10% from the measured ones, but small ones can be far off, and in four salts with nearly degenerate d orbitals Fe's Mössbauer splittings were mostly 1.6 to 3 times too large."}, "notes": ["The gradients are for atoms at rest. Vzz is the tensor's principal value of largest size. A coupling is the size of eQVzz/h, for the isotope's tabulated quadrupole moment Q (Stone, IAEA, INDC(NDS)-0833, 2021).", "The gradients are those of the magnetic state, whose order, uneven filling of the orbitals or slight distortion can give a site a gradient or an asymmetry that the structure's symmetry forbids. Where it makes a site's atoms differ, the largest is given. An NQR line leaves out the hyperfine field of that order, which would split it.", "The remaining notes are on the crystal's structure and ground state.", "r²SCAN puts the magnetic metals Cr, Fe and Co too low in energy beside many of their compounds, so one that has been made can seem unstable, most of all where that element is among its competing phases.", "r²SCAN can give a metal moments that are too large, or that the real one lacks, and can choose the wrong order."], "caution": "Some of these results are doubtful; see the notes after them.", "structure": {"cell": {"a": 8.854, "b": 9.872, "c": 5.708}, "sites": [["V", "16b", 0.1202, 0.0763, 0], ["Cr", "16b", 0.1205, 0.0757, 0.4949], ["C", "16b", 0.0003, 0.2468, 0.4982]], "relaxed_in": "r²SCAN", "starting_structure": "a calculated one from the Alexandria database"}, "values": {"sites": {"V": {"Vzz_1e21_V_per_m2": -4.48, "asymmetry": 0.53, "Vzz_axis": "at 46° to its shortest bond (to C)", "isotope": "51V", "quadrupole_coupling_size_MHz": 5.64, "highest_NQR_line_MHz": 1.17}, "Cr": {"Vzz_1e21_V_per_m2": -3.54, "asymmetry": 0.94, "isotope": "53Cr", "quadrupole_coupling_size_MHz": 12.8, "highest_NQR_line_MHz": 7.32}, "C": {"Vzz_1e21_V_per_m2": -0.57, "asymmetry": 0.58}}}, "ground_state": {"method": "r²SCAN", "program": "dft", "energy_above_hull_meV_per_atom": 132, "magnetic_order": "antiferromagnetic"}, "notes_on_the_results": {"notes": ["By Löwdin's projections, V's d orbitals hold 3.88 electrons, and dxy + dx²−y² − (dxz + dyz)/2 − dz² is +0.02, with z along the axis of Vzz. These counts move charge from anions to cations, so they compare only between sites with like neighbours, and to about 0.03 electron. A positive imbalance makes Vzz more positive, but uneven p orbitals, which aren't counted, often outweigh it.", "At Cr and C, a coarser mesh of k-points may change the gradient by up to a quarter, or by 0.04 × 10²¹ V/m² where it is small.", "Where the asymmetry is near 1, Vzz's sign and axis say little."]}, "run_times": {"this_property": ["r²SCAN single point with electric field gradients, 2 runs (12 atoms, spin-polarised): 1.9 min (720 k-points) and 3.8 min (12×12×12 k-mesh) on 16 vCPUs (AMD EPYC).", "r²SCAN single point (12 atoms, 720 k-points, spin-polarised): 2.3 min on 16 vCPUs (AMD EPYC).", "Together these used 2.1 vCPU-hours."]}}